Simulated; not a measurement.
{"formula": "MgHgTe2", "space_group": "R3m", "property": "pair of antisites", "of": {"defect": "Hg and Mg on each other's sites", "charge": 0}, "method": {"name": "r²SCAN+rVV10 supercell, relaxed in a fixed cell", "program": "dft", "known_error": "It wasn't checked against measurement; in our tests larger cells changed it by up to 0.52 eV, and may change it by more where the two atoms aren't neighbours or leave their sites."}, "notes": ["Two nearby atoms of unlike elements, from among Hg, Mg and Te, were exchanged in a supercell of 64 atoms that repeats every 13.0 Å, and all atoms were relaxed in the fixed cell.", "Only the neutral defect was calculated, though in a crystal with a gap a charged one may cost less.", "An element's sites are numbered in the order in which the structure lists them.", "The values leave out spin–orbit coupling.", "The remaining notes are on the crystal's structure and ground state.", "The ground state's two gaps alone don't show whether spin–orbit coupling has inverted the bands.", "Without spin–orbit coupling, a narrow gap in r²SCAN+rVV10 of a compound of Sb, Te, Hg or Tl can be too wide as well as too narrow.", "With spin–orbit coupling a gap in r²SCAN+rVV10 is usually too narrow, unless the bands are inverted, so it needn't be nearer the real one than the gap without."], "values": {"energy_to_exchange_two_nearby_atoms_eV": 0.02}, "structure": {"cell": {"a": 4.598, "c": 22.305}, "sites": [["Mg", "3a", 0, 0, 0], ["Hg", "3a", 0, 0, 0.4982], ["Te", "3a", 0, 0, 0.371], ["Te", "3a", 0, 0, 0.8747]], "relaxed_in": "r²SCAN+rVV10", "starting_structure": "a calculated one from the Alexandria database"}, "ground_state": {"method": "r²SCAN+rVV10", "program": "dft", "energy_above_hull_meV_per_atom": 11, "magnetic_order": "none"}, "notes_on_the_results": {"notes": ["The cheapest pair is Hg–Mg (4.53 Å), whose exchange takes 0.02 eV.", "The mean distance to the atoms that were nearest to each site goes from 2.83 to 2.78 Å with Mg on Hg's site (4 Te) and from 2.79 to 2.83 Å with Hg on Mg's site (4 Te).", "The crystal's gap in r²SCAN+rVV10 is 0.63 eV, and the swap leaves no level deep in it, and no free electrons or holes.", "A learned potential (PET-OMat) gave DFT its first guesses, and found no other low minimum by pushing the atoms around this pair, leaving aside any in which it goes back. Also relaxed: Hg–Mg (4.60 Å), 0.01 eV higher. Further pairs were relaxed only with that potential, which puts Hg–Te2 (2.82 Å), Hg–Te1 (2.84 Å), Mg–Te2 (2.80 Å) and Mg–Te1 (2.78 Å) higher, though it can misrank them."]}, "run_times": {"this_property": ["The learned potential PET-OMat, relaxations of a supercell with an antisite pair (64 atoms, 6 defect positions): 48 s on 16 vCPUs (AMD EPYC).", "r²SCAN+rVV10 relaxation in a fixed cell, 2 runs (64 atoms, 4 k-points, 4 steps): 94 s each on 4 vCPUs (Intel Xeon 6975P-C).", "r²SCAN+rVV10 relaxation in a fixed cell (64 atoms, 4 k-points, 4 steps): 35 s on 16 vCPUs (Intel Xeon).", "r²SCAN+rVV10 single point, 4 runs (64 atoms, 4 k-points, spin-polarised): 1.7 to 3.5 min each on 4 vCPUs (Intel Xeon), summing to 11 min.", "r²SCAN+rVV10 single point, 2 runs (64 atoms, 3×3×3 k-mesh): 56 to 84 s each on 16 vCPUs.", "r²SCAN+rVV10 single point, 2 runs (4 atoms): 3 s (64 k-points) and 6 s (432 k-points) on 4 vCPUs.", "Together these used 2.0 vCPU-hours.", "Its runs, timed or not, include those on the perfect crystal."]}}